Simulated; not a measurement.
{"formula": "CrRh6Al", "space_group": "P4/mmm", "property": "relaxed structure and formation energy", "method": {"name": "r²SCAN", "program": "dft", "known_error": "On magnetic metals in our tests, it missed measured formation enthalpies by 0.08 eV per atom and volumes by 2% on average. Its competing phases and elements may have used any of our builds. Put on one zero, their energies agreed within 0.13 meV per atom in nine of ten, but about one magnetic run in fifty ended in another state."}, "notes": ["A learned potential took the relaxation's first steps, and DFT finished it. No distortion of lower symmetry was looked for, except any that an order of spins or orbitals brings, so the crystal may be unstable against one.", "The hull is built from a list of measured and predicted phases of these elements, in the same method. Most of those were relaxed by a learned potential and then loosely by DFT, which in a few left the potential's cell as it was.", "In our tests the cohesive energies of 22 transition metals missed by 0.4 eV per atom on average, and a compound carries its elements' errors in proportion.", "The states at the Fermi level are averaged over about 0.1 eV.", "A label such as Rh1 counts that element's sites, in the structure's order.", "The formation energy is relative to antiferromagnetic bcc Cr, fcc Rh and fcc Al.", "Our list of phases has no other structure of this formula, so none was compared.", "r²SCAN puts the magnetic metals Cr, Fe and Co too low in energy beside many of their compounds, so one that has been made can seem unstable, most of all where that element is among its competing phases. In our tests, the formation energies of CoSb, Co₂P, Zr₂Co, HfCo₂, FeGe, FeSi and Cr₃Si lay about 0.1 to 0.2 eV per atom above measured ones, but those of Pt's alloys with Cr or Fe (CrPt₃, FePt, FePt₃ and Fe₃Pt) lay about as far below.", "r²SCAN can give a metal moments that are too large, or that the real one lacks, and can choose the wrong order."], "values": {"formation_energy_eV_per_atom": -0.325, "energy_above_hull_meV_per_atom": 44, "cohesive_energy_eV_per_atom": 5.29, "band_gap_eV": 0.0, "states_at_fermi_level_per_eV_per_atom": 0.81, "unenhanced_sommerfeld_coefficient_mJ_per_K2_per_mol_of_atoms": 1.91, "density_g_per_cm3": 10.66, "volume_Å3_per_atom": 13.56, "magnetic_order": "antiferromagnetic", "kind_of_order_is_decided_in_this_method": true, "net_moment_μB_per_formula_unit": 0.0, "dimensions_of_bonding": 3, "is_polar": false, "nearest_neighbours_Å": {"Rh–Rh": 2.65, "Cr–Rh": 2.66, "Rh–Al": 2.68}, "neighbours": {"Cr": "12 Rh (8 at 2.66 and 4 at 2.68 Å) [cuboctahedron]", "Rh1": "2 Cr at 2.68 Å, 2 Al at 2.68 Å and 8 Rh at 2.68 Å [cuboctahedron]", "Rh2": "8 Rh (2 at 2.65, 4 at 2.68 and 2 at 2.71 Å), 2 Cr at 2.66 Å and 2 Al at 2.69 Å [cuboctahedron]", "Al": "12 Rh (4 at 2.68 and 8 at 2.69 Å) [cuboctahedron]"}, "shortest_distances_of_other_pairs_Å": {"Cr–Al": 3.78, "Cr–Cr": 3.79, "Al–Al": 3.79}, "lowest_mixture_of_other_formulas": [{"formula": "CrRh3", "space_group": "Pm-3m", "share_of_atoms": 0.5, "formation_energy_eV_per_atom": -0.155, "structure_is_from": "the Materials Project"}, {"formula": "RhAl", "space_group": "Pm-3m", "share_of_atoms": 0.25, "formation_energy_eV_per_atom": -1.167, "structure_is_from": "the Materials Project"}, {"formula": "Rh", "share_of_atoms": 0.25}], "energy_above_that_mixture_meV_per_atom": 44}, "structure": {"cell": {"a": 5.351, "c": 3.789}, "sites": [["Cr", "1a", 0, 0, 0], ["Rh", "2f", 0, 0.5, 0], ["Rh", "4k", 0.2472, 0.2472, 0.5], ["Al", "1c", 0.5, 0.5, 0]], "relaxed_in": "r²SCAN", "before_relaxation": {"source": "a calculated one from the Alexandria database", "space_group": "P4/mmm", "cell": {"a": 5.39, "c": 3.792}, "sites": [["Cr", "1a", 0, 0, 0], ["Rh", "2f", 0, 0.5, 0], ["Rh", "4k", 0.2455, 0.2455, 0.5], ["Al", "1c", 0.5, 0.5, 0]]}}, "run_times": {"relaxation_and_ground_state": ["The learned potential PET-OMat, first guess at the structure, which DFT may not use (8 atoms): 8 s on 4 vCPUs (AMD EPYC).", "r²SCAN single point, 7 runs: from 7 s (8 atoms, 72 k-points, spin-polarised) to 27 s (16 atoms, 216 k-points, spin-polarised, light settings) on 4 vCPUs, summing to 2.2 min.", "r²SCAN single point, 3 runs (16 atoms, spin-polarised): from 14 s (216 k-points, light settings) to 19 s (392 k-points) on 16 vCPUs (AMD EPYC), summing to 47 s.", "r²SCAN relaxation, 3 runs (spin-polarised): from 9 s (8 atoms, 350 k-points, 5 steps) to 19 s (16 atoms, 245 k-points, 5 steps) on 16 vCPUs (AMD EPYC), summing to 42 s.", "r²SCAN single point with band energies (16 atoms, 392 k-points, bands at 100 k-points, spin-polarised): 30 s on 16 vCPUs (AMD EPYC).", "Together these used 41 vCPU-minutes."]}}